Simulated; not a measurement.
{"formula": "ScNbO4", "space_group": "Pnc2", "property": "infrared spectrum", "method": {"name": "r²SCAN, from the harmonic vibrations at Γ and the Born charges", "program": "dft", "known_error": "In our tests of r²SCAN on 200 measured infrared and Raman lines of 41 crystals, half of the frequencies were within 1.6% and nine in ten within 7%, soft ones worst, but no intensity was compared with a measurement."}, "notes": ["By symmetry, the optical modes are 8A2, seen in Raman spectra alone; and 7A1 + 9B1 + 9B2, seen in both Raman and infrared spectra.", "Only a few kinds of bond are examined in naming a mode's motion, so it may also stretch others.", "The lines are at their harmonic, transverse frequencies. Stability away from Γ wasn't calculated. Intensities are areas, averaged over directions and for a mole of the formula as it's written. A relative one has the largest as 100, and is null where symmetry forbids the line. Brackets give the direction of the field that is absorbed. Only the main shares of the kinetic energy are given.", "The remaining notes are on the crystal's structure and ground state.", "In a wide-gap oxide of Ti, V, Nb, Ta, Mo or W, the gap in r²SCAN is typically 0 to 15% below the measured edge of absorption, by our tests."], "caution": "Some of these results are doubtful; see the notes after them.", "structure": {"cell": {"a": 5.104, "b": 4.813, "c": 5.705}, "sites": [["Sc", "2a", 0, 0, 0], ["Nb", "2b", 0.5, 0, 0.3667], ["O", "4c", 0.189, 0.2115, 0.2853], ["O", "4c", 0.337, 0.7397, 0.5658]], "relaxed_in": "r²SCAN", "starting_structure": "a calculated one from the Alexandria database"}, "values": {"infrared_active_lines": 25, "strongest_line_cm-1": 269, "its_intensity_km_per_mol": 1148, "total_intensity_km_per_mol": 9303, "highest_polar_longitudinal_frequency_cm-1": 834, "lines": [{"frequency_cm-1": 154, "symmetry": "B1 (∥ a)", "relative_intensity": 2, "raman_active": true, "kinetic_energy": "Nb 42%, Sc 32%, O 26%"}, {"frequency_cm-1": 159, "symmetry": "A1 (∥ c)", "relative_intensity": 0, "raman_active": true, "kinetic_energy": "Sc 44%, Nb 31%, O 25%"}, {"frequency_cm-1": 170, "symmetry": "B2 (∥ b)", "relative_intensity": 34, "raman_active": true, "kinetic_energy": "Nb 42%, O 39%, Sc 19%"}, {"frequency_cm-1": 180, "symmetry": "B1 (∥ a)", "relative_intensity": 14, "raman_active": true, "kinetic_energy": "O 80%"}, {"frequency_cm-1": 216, "symmetry": "B1 (∥ a)", "relative_intensity": 0, "raman_active": true, "kinetic_energy": "O 73%, Sc 23%"}, {"frequency_cm-1": 219, "symmetry": "B2 (∥ b)", "relative_intensity": 18, "raman_active": true, "kinetic_energy": "O 49%, Nb 38%"}, {"frequency_cm-1": 228, "symmetry": "A2", "relative_intensity": null, "raman_active": true, "kinetic_energy": "Nb 73%, O 19%"}, {"frequency_cm-1": 233, "symmetry": "B2 (∥ b)", "relative_intensity": 12, "raman_active": true, "kinetic_energy": "Sc 59%, Nb 29%"}, {"frequency_cm-1": 269, "symmetry": "A1 (∥ c)", "relative_intensity": 28, "raman_active": true, "kinetic_energy": "O 75%, Sc 24%"}, {"frequency_cm-1": 269, "symmetry": "B1 (∥ a)", "relative_intensity": 100, "raman_active": true, "kinetic_energy": "O 60%, Nb 20%, Sc 20%", "motion": "stretches Nb–O"}, {"frequency_cm-1": 270, "symmetry": "B2 (∥ b)", "relative_intensity": 2, "raman_active": true, "kinetic_energy": "Sc 67%, O 17%, Nb 16%"}, {"frequency_cm-1": 293, "symmetry": "A2", "relative_intensity": null, "raman_active": true, "kinetic_energy": "Sc 75%, O 18%"}, {"frequency_cm-1": 298, "symmetry": "A1 (∥ c)", "relative_intensity": 55, "raman_active": true, "kinetic_energy": "O 82%, Nb 15%"}, {"frequency_cm-1": 310, "symmetry": "B2 (∥ b)", "relative_intensity": 0, "raman_active": true, "kinetic_energy": "O 87%"}, {"frequency_cm-1": 321, "symmetry": "A2", "relative_intensity": null, "raman_active": true, "kinetic_energy": "O 89%"}, {"frequency_cm-1": 360, "symmetry": "B1 (∥ a)", "relative_intensity": 60, "raman_active": true, "kinetic_energy": "Sc 57%, O 28%"}, {"frequency_cm-1": 378, "symmetry": "A2", "relative_intensity": null, "raman_active": true, "kinetic_energy": "O 96%"}, {"frequency_cm-1": 399, "symmetry": "B1 (∥ a)", "relative_intensity": 1, "raman_active": true, "kinetic_energy": "O 94%"}, {"frequency_cm-1": 411, "symmetry": "A1 (∥ c)", "relative_intensity": 70, "raman_active": true, "kinetic_energy": "O 91%"}, {"frequency_cm-1": 415, "symmetry": "B2 (∥ b)", "relative_intensity": 89, "raman_active": true, "kinetic_energy": "O 88%"}, {"frequency_cm-1": 429, "symmetry": "A1 (∥ c)", "relative_intensity": 13, "raman_active": true, "kinetic_energy": "O 99%", "motion": "stretches Nb–O"}, {"frequency_cm-1": 438, "symmetry": "B1 (∥ a)", "relative_intensity": 0, "raman_active": true, "kinetic_energy": "O 56%, Sc 27%, Nb 18%"}, {"frequency_cm-1": 464, "symmetry": "A2", "relative_intensity": null, "raman_active": true, "kinetic_energy": "O 95%"}, {"frequency_cm-1": 468, "symmetry": "B2 (∥ b)", "relative_intensity": 50, "raman_active": true, "kinetic_energy": "O 94%"}, {"frequency_cm-1": 499, "symmetry": "B2 (∥ b)", "relative_intensity": 74, "raman_active": true, "kinetic_energy": "O 88%", "motion": "stretches Nb–O"}, {"frequency_cm-1": 523, "symmetry": "B1 (∥ a)", "relative_intensity": 94, "raman_active": true, "kinetic_energy": "O 70%, Nb 23%", "motion": "stretches Nb–O"}, {"frequency_cm-1": 566, "symmetry": "A2", "relative_intensity": null, "raman_active": true, "kinetic_energy": "O 96%"}, {"frequency_cm-1": 594, "symmetry": "A1 (∥ c)", "relative_intensity": 43, "raman_active": true, "kinetic_energy": "O 96%", "motion": "stretches Nb–O"}, {"frequency_cm-1": 605, "symmetry": "B2 (∥ b)", "relative_intensity": 28, "raman_active": true, "kinetic_energy": "O 96%", "motion": "stretches Nb–O"}, {"frequency_cm-1": 622, "symmetry": "A2", "relative_intensity": null, "raman_active": true, "kinetic_energy": "O 90%", "motion": "stretches Nb–O"}, {"frequency_cm-1": 682, "symmetry": "B1 (∥ a)", "relative_intensity": 14, "raman_active": true, "kinetic_energy": "O 82%, Nb 17%", "motion": "stretches Nb–O"}, {"frequency_cm-1": 735, "symmetry": "A1 (∥ c)", "relative_intensity": 8, "raman_active": true, "kinetic_energy": "O 100%", "motion": "stretches Nb–O"}, {"frequency_cm-1": 844, "symmetry": "A2", "relative_intensity": null, "raman_active": true, "kinetic_energy": "O 97%", "motion": "stretches Nb–O"}]}, "ground_state": {"method": "r²SCAN", "program": "dft", "energy_above_hull_meV_per_atom": 14, "magnetic_order": "none"}, "notes_on_the_results": {"notes": ["The second strongest line, at 523 cm⁻¹, is 94% as strong as the strongest, so a small error could make them change places.", "The Born charges, as means over directions and each element's atoms, are 4.39 for Sc, 6.42 for Nb and −2.70 for O. A line's dipole needn't follow from the mean Born charges, since their principal values run from −4.82 to −1.18 for O.", "The remaining notes are on the crystal's structure and ground state.", "The crystal lies 14 meV per atom above another structure of this formula, one from the Materials Project in space group P2/c."]}, "run_times": {"this_property": ["r²SCAN DFPT Γ-point phonons, permittivity and Born charges with their ground state (12 atoms, 72 k-points, further k-points of its own for the field's response): 21 s on 16 vCPUs (AMD EPYC)."]}}